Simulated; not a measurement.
{"formula": "InV4Te8", "space_group": "F-43m", "property": "magnetocrystalline anisotropy and orbital moments", "method": {"name": "r²SCAN with spin–orbit coupling, in the projected form, by second variation, without the spins' canting", "program": "dft", "known_error": "Our tests hardly cover such a crystal, and so don't give its error. r²SCAN has no unique form for spins that can tilt. On 60 random magnets with small cells, in the DFT code but with older PAW data and coarser k-meshes, the spin–orbit part in its multicollinear form, which we trust less, differed from the projected form's by a median of 21%, and had the other sign for 6."}, "notes": ["None of the insulators with first-row d³ or high-spin d⁵ ions that we set against measurement had a measured anisotropy over 0.3 meV per magnetic atom. Where the calculated one was larger, PBE and r²SCAN have differed by as much as a factor of two or three.", "The anisotropy is for 0 K, and includes the dipolar energy. We haven't tested the orbital moments against measurements.", "An element's sites are numbered as they come in the structure.", "The remaining notes are on the crystal's structure and ground state.", "r²SCAN+rVV10 can give a metal moments that are too large, or that the real one lacks, and can choose the wrong order."], "caution": "Some of these results are doubtful; see the notes after them.", "values": {"anisotropy_constant_MJ_per_m3": -1.15, "anisotropy_energy_meV_per_magnetic_atom": -0.64, "easy_plane_at_right_angles_to": "[1 −1 1]", "direction_is_clear_of_the_known_error": null, "field_that_turns_it_out_of_the_plane_T": 13, "spin_magnetisation_T": 0.23, "orbital_moments_μB": {"spins along [1 −1 1]": {"V": -0.009, "Te1": 0.009, "Te2": 0.021}, "spins along [110]": {"V": -0.017, "Te1": 0.009, "Te2": 0.025}}}, "structure": {"cell": {"a": 11.246}, "sites": [["In", "4a", 0, 0, 0], ["V", "16e", 0.3916, 0.3916, 0.3916], ["Te", "16e", 0.1408, 0.1408, 0.1408], ["Te", "16e", 0.6284, 0.6284, 0.6284]], "relaxed_in": "r²SCAN+rVV10", "starting_structure": "a calculated one from the Alexandria database"}, "ground_state": {"method": "r²SCAN+rVV10", "program": "dft", "energy_above_hull_meV_per_atom": 30, "magnetic_order": "ferromagnetic"}, "notes_on_the_results": {"notes": ["These values may be far off, even in sign, since it is an insulator whose V has 1 of one spin's d orbitals, and none of the other's, over 80% full.", "Spin–orbit coupling is added to the collinear state by second variation. In r²SCAN the spin moments within atomic spheres are V 1.94 and 1.83; Te1 −0.12; Te2 −0.16 and −0.20 μB.", "The spins come out lying in the plane at right angles to [1 −1 1]. Along [1 −1 1] they cost 0.64 meV per magnetic atom more, so K = −1.15 MJ/m³, to within about 0.03 from the k-points and their smearing. The order has less symmetry than the crystal, and these directions are for one of its domains.", "In meV per magnetic atom, the energy along [110] less that along [1 −1 1] is made of −0.64 from spin–orbit coupling in second variation and +0.00 from the dipolar fields between the atoms (without a sample's shape). Half the change in each element's spin–orbit energy is In −0.03, V −0.11, Te −0.35. That splits what two elements cause together equally between them, and would add up to the first part if second order were exact.", "Orbital moments are means over a site's atoms, projected on orthogonalised (Löwdin) atomic orbitals, in second variation, and positive where parallel to the atom's spin.", "As a magnet it has no easy axis, and so no magnetic hardness.", "The dipolar part is summed over the spin density of the run without spin–orbit coupling. It leaves out each atom's field on itself, taking an atom to be all the points that lie nearest to it.", "In its projected form, r²SCAN sees the spin density only along the direction that is being tested, so a tilt of the spins away from that direction has no exchange field. Symmetry lets the spins cant when they lie along some of these directions. The projected form leaves out the energy of that canting, which can exceed the whole anisotropy, and reverse its sign. Second variation in the multicollinear form, which includes canting but can also give an ion a false anisotropy, above all one of spin ½, would make the whole energy along [110] less that along [1 −1 1] −0.44 meV per magnetic atom, in place of −0.64.", "The finest k-mesh has 3,375 points, with a smearing of 0.1 eV. The directions are compared by their free energies at that smearing. The PAW data and the cutoff, of 429 eV, are the defaults of the DFT code.", "The remaining notes are on the crystal's structure and ground state.", "A distortion to a lower symmetry strains the crystal by up to 0.8% and shifts atoms by up to 0.06 Å, which is averaged out in the structure that is given.", "The ground state's bands, in r²SCAN+rVV10, touch or overlap only slightly, and that functional can close a real gap."]}, "run_times": {"this_property": ["r²SCAN single point (13 atoms, 5×5×5 k-mesh, spin-polarised): 39 s on 4 vCPUs (Intel Xeon).", "NumPy and SciPy, dipolar sum over the spin density: 10 s on 4 vCPUs (Intel Xeon).", "r²SCAN single point with force-theorem magnetic anisotropy, continued from the converged state, 3 runs (13 atoms, 5×5×5 k-mesh, spin-polarised): from 4.3 min (10×10×10 k-mesh for the non-self-consistent bands) to 9.8 min (15×15×15 k-mesh for the non-self-consistent bands) on 4 vCPUs (Intel Xeon), summing to 19 min.", "Together these used 80 vCPU-minutes."]}}